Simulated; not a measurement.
{"property": "adsorption energy", "adsorbate": "Hf(OMe)4", "adsorbate_name": "tetramethoxohafnium", "adsorbate_formula": "C4H12HfO4", "surface": "bare monoclinic WO₃(001)", "series": ["Adsorption of compounds of Hf on bare monoclinic WO₃(001), changing the ligands", "Adsorption of Hf(OMe)4 on bare oxides, changing the oxide"], "definition": "The energy of the slab with one adsorbate, less those of the relaxed clean slab and the free adsorbate, so that a negative one means binding. It has no zero-point, thermal or spin–orbit term.", "method": "Plane-wave PAW DFT, with a dipole correction and Gaussian smearing of 0.01 eV, extrapolated to none. r²SCAN+rVV10 relaxed the slabs at a cutoff of 570 eV with a shifted 2×2 mesh. rev-vdW-DF2, RPBE-D3, HSE06-D3 and ωB97M-V are self-consistent single points on those structures, at 510 eV (570 for ωB97M-V). D3 is the dftd3 library's, with zero damping for RPBE and Becke–Johnson damping for HSE06. The free adsorbate is in a box, at Γ, relaxed from a conformer that the learned potential OrbMol chose. The DFT code's cutoffs are the middle of a smooth edge, and its single points have its search for lower electronic states. The slab's runs have no spin, and that with the adsorbate was tested for a magnetic state.", "slab": "The slab was cut from the bulk crystal, with 4 layers of octahedra, of which the lowest 2 are held. Half of the outer W keep their upright O. Its back is bare and relaxed. Its cell has 96 O and 32 W, and one adsorbate on one side, which is 0.92 per nm².", "search": "The learned potential PET-MAD with D3 and another learned potential proposed poses from 240 starts and 48 further moves. DFT took a few steps in 10 trials, and went on to relax 3. The search was for the whole molecule, and didn't look for its reactions, whose products may lie much lower. Starts were put in contact, so a barrier may lie between the gas and a structure here.", "known_errors": "Against 25 measured energies of small molecules on bare MgO, TiO₂ and ZnO, r²SCAN+rVV10 passed our check. It missed them by 0.12 eV on average (20% of their mean), always binding too strongly, and changes between like cases by 0.08 eV (23%). The other methods' errors in the energies were 9% in rev-vdW-DF2, 17% in RPBE-D3, 24% in HSE06-D3 and 19% in ωB97M-V. None of those adsorbates had Hf, so this case counts as unchecked. In 76 adsorptions of molecules on silicon and, less often, its oxide and nitride, mostly weak ones, the mean differences from our values corrected to CCSD(T) were 8% (0.05 eV) for r²SCAN+rVV10, 10% for rev-vdW-DF2, 12% for ωB97M-V, 15% for RPBE-D3 and 17% for HSE06-D3. In 70 random cases, two searches that were at least as thorough as this one differed by over 0.05 eV in five (by up to 1.2 eV, or about 50%), and in a sixth only one of them found a minimum with the molecule whole. So a lower structure is missed in a few per cent or more. In 25 cases, 1.3 to 2 times the area moved the energy by 0.02 eV on average (1%), and 0.19 at most. In 27 cases on nine crystalline faces, a slab half as thick again moved it by 0.01 eV on average (1%) and 0.08 at most, but on rutile TiO₂(110) the thickness moved it by up to 0.3 eV (12%).", "notes": ["The crystal's relaxed lattice is up to 2.5% from the measured one (Acta Cryst. B 25, 1420), and the slab's W planes lie 3 to 4% further apart than in that relaxed crystal.", "The energies count from a single molecule, but its vapour can be largely dimers or larger clusters, from which it would bind less strongly."], "doubts": ["Some of these results are doubtful; see the notes after them."], "adsorption_energy_eV": {"r²SCAN+rVV10": -2.67, "rev-vdW-DF2": -2.0, "RPBE-D3": -0.89, "HSE06-D3": -1.76, "ωB97M-V": -2.63}, "agreement": "The 5 functionals agree on the sign. They span 1.78 eV, or 67% of r²SCAN+rVV10's value.", "in_r²SCAN+rVV10": {"geometry": {"about": "A bond here is a distance within 0.4 Å of the sum of two covalent radii, or 0.3 Å with H.", "binding": "2 of its O are each bonded to 1 W of the surface; its Hf is bonded to 3 O of the surface.", "bonds_to_the_surface": {"adsorbate O (which had bonds to 1 C and 1 Hf) to surface W (which had bonds to 5 O)": {"ang": [2.11, 2.12], "bond_index_ICOBI": [0.5, 0.42]}, "adsorbate Hf (which had bonds to 4 O) to surface O (which had bonds to 1 W)": {"ang": [2.25, 2.37], "bond_index_ICOBI": [0.35, 0.26]}, "adsorbate Hf (which had bonds to 4 O) to surface O (which had bonds to 2 W)": {"ang": [2.34], "bond_index_ICOBI": [0.28]}}, "height_of_its_lowest_O_over_the_outermost_O_ang": -0.26, "its_most_changed_bonds_free_and_adsorbed_ang": {"Hf–O": [[1.916, 2.356], [1.916, 2.152], [1.916, 1.921], [1.916, 1.918]], "C–O": [[1.392, 1.439], [1.391, 1.436], [1.391, 1.398], [1.392, 1.394]]}, "largest_move_in_the_slab_but_for_H_ang": {"O": 0.58}, "shortest_distance_to_its_periodic_images_ang": 2.47}, "parts_of_the_energy_eV": {"straining_the_slab": 1.99, "straining_the_adsorbate": 2.82, "between_its_periodic_images_without_the_slab": -0.01, "joining_the_two_in_those_shapes": -7.47}, "rVV10's_term_within_the_whole_eV": -1.02, "bader_charges_e": {"net_on_the_adsorbate's_atoms": 0.27, "at_its_closest_bonds_before_and_after": {"adsorbate O (which had bonds to 1 C and 1 Hf)": [-1.27, -1.19], "surface W (which had bonds to 5 O)": [3.13, 3.17], "surface O (which had bonds to 2 W)": [-1.11, -1.22], "adsorbate Hf (which had bonds to 4 O)": [2.65, 2.69]}}, "dipole_of_the_free_adsorbate_debye": 0.01, "shift_of_the_vacuum_level_on_adsorption_eV": -0.63, "structure": {"about": "In Å, from the slab's nearest atom, with z along the outward normal.", "cell_ang": [[10.416, 0.0, 0.0], [-0.042, 10.416, 0.0], [0.0, 0.0, 40.0]], "adsorbate": ["Hf 2.99 -0.59 2.72", "C 6.00 0.09 3.10", "O 4.95 0.07 2.13", "H 6.97 0.07 2.60", "H 5.93 0.99 3.70", "H 5.90 -0.80 3.74", "C 2.06 1.47 4.96", "O 2.54 0.31 4.35", "H 1.84 2.25 4.23", "H 1.14 1.24 5.52", "H 2.80 1.85 5.67", "C 4.38 -3.26 3.87", "O 3.96 -1.95 3.67", "H 3.68 -3.97 3.40", "H 4.43 -3.48 4.94", "H 5.38 -3.41 3.44", "C -0.14 -0.53 2.99", "O 0.79 -0.24 1.94", "H -0.48 -1.56 2.93", "H 0.35 -0.37 3.96", "H -1.00 0.14 2.93"], "nearest_atoms_of_the_slab": ["W 0.00 0.00 0.00", "W 5.28 -0.34 0.07", "O 2.05 -2.54 2.06", "O 3.57 -1.15 0.52", "O 2.76 1.66 2.03", "O 7.49 2.48 2.35", "O -1.38 -1.33 0.60", "O 6.69 0.90 0.20", "O 1.49 1.04 -0.22", "O -2.50 -3.11 2.34", "O -1.14 1.31 0.57", "O 1.08 -1.70 -0.28", "O 4.18 1.38 -0.17", "O 6.34 -1.73 0.53", "O 4.09 -3.85 0.55", "W 7.66 2.47 0.66", "W -2.41 -2.83 0.66", "W 2.39 -2.76 0.36", "W 2.81 2.36 0.45", "O 6.69 -4.29 0.14", "O 3.83 -6.47 0.71", "O -1.01 -4.01 0.21", "O -0.44 -0.09 -1.72", "O 5.22 -0.58 -1.68"]}}, "orbital_levels_from_the_vacuum_eV": {"about": "A thin slab's edges differ from a thick crystal's, and may be those of either face. An empty level within 1.2 eV of the vacuum is left out.", "r²SCAN+rVV10": {"clean_slab_over_the_whole_zone": {"highest_filled": -8.24, "lowest_empty": -6.9}, "free_adsorbate": {"highest_filled": -6.27}, "clean_slab_on_the_mesh": {"highest_filled": -8.37, "lowest_empty": -6.31}, "with_the_adsorbate_on_the_mesh": {"highest_filled": -6.49, "lowest_empty": -5.68, "shares_of_those_on_the_adsorbate": [0.98, 0.0]}}, "HSE06": {"clean_slab_over_the_whole_zone": {"highest_filled": -8.99, "lowest_empty": -6.78}, "free_adsorbate": {"highest_filled": -7.11}, "clean_slab_on_the_mesh": {"highest_filled": -9.12, "lowest_empty": -6.17}, "with_the_adsorbate_on_the_mesh": {"highest_filled": -7.28, "lowest_empty": -5.61, "shares_of_those_on_the_adsorbate": [0.98, 0.0]}}}, "notes_on_the_results": {"doubts": ["It counts as whole, but has 1 Hf–O bond stretched by over 18%, and so has gone part of the way to a reaction."]}, "runs_below": "They are those on the slab with its adsorbate, and any that ran out of memory. The references' had like inputs, and are left out with their warnings. The first steps were stopped after six on purpose, which the DFT code can call a failure.", "run_times": ["run in the DFT code that needed more memory: 59 s on 8 vCPUs (AMD EPYC).", "relaxations with a learned potential, and not DFT (149 atoms): 60 s on one shared H100.", "search for poses with the learned potential PET-MAD-S 1.6.0 and D3 (149 atoms): 2,661 s on 16 vCPUs (AMD EPYC).", "r²SCAN+rVV10 first steps from several poses in the DFT code, 3 runs (149 atoms): 609 to 1,700 s each on 8 vCPUs (AMD EPYC).", "r²SCAN+rVV10 relaxation, 3 runs (149 atoms): 530 to 1,323 s each on 8 vCPUs (AMD EPYC, Intel Xeon).", "r²SCAN+rVV10 single point, 2 runs (149 atoms): 954 to 3,284 s each on 16 vCPUs (Intel Xeon).", "rev-vdW-DF2 and RPBE single points (149 atoms): 323 s on 8 vCPUs (Intel Xeon).", "HSE06 single point (149 atoms): 2,253 s on 16 vCPUs (Intel Xeon).", "run in the DFT code that needed more memory, 2 runs: 2,762 to 2,785 s each on 16 vCPUs (AMD EPYC, Intel Xeon).", "ωB97M-V single point (149 atoms): 2,549 s on 32 vCPUs (AMD EPYC)."]}